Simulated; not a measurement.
{"formula": "Cs2CeS2Cl2", "space_group": "I4/mmm", "property": "refractive index and optical absorption", "method": {"name": "r²SCAN+rVV10 by independent particles, moved to HSE06's gap, without excitons, local fields, phonons or spin–orbit coupling", "program": "dft", "known_error": "In our tests on 54 crystals with direct gaps over 1.2 eV, it missed the refractive index measured below the gap by 3% on average, while Abbe numbers were about a quarter too high, and absorption near the edge was often only half the measured."}, "notes": ["The onsets share the error of HSE06's gap. In our three tests on gaps that end in an empty f level, HSE06 without spin–orbit coupling lay 0 to 1.1 eV above the measured optical gap.", "Coordinates of k are in the reciprocal axes of the conventional cell."], "caution": "Some of these results are doubtful; see the notes after them.", "values": {"refractive_index_at_long_wavelengths": 2.13, "electronic_permittivity": 4.54, "refractive_index_at_589_nm": 2.12, "refractive_index_at_589_nm_by_polarisation": {"across c": 2.23, "along c": 1.9}, "birefringence_at_long_wavelengths": 0.442, "birefringence_at_589_nm": 0.324, "abbe_number": null, "onset_of_direct_absorption_at_1_per_μm_eV": 1.5, "onset_above_band_gap_eV": 0.13, "onset_of_direct_absorption_at_10_per_μm_eV": 2.71, "direct_absorption_at_589_nm_per_μm": 4.7, "efficiency_of_an_ideal_solar_cell_0.5_μm_thick_by_direct_absorption_percent": 29.4}, "structure": {"cell": {"a": 5.304, "c": 17.392}, "sites": [["Cs", "4e", 0, 0, 0.3585], ["Ce", "2a", 0, 0, 0], ["S", "4c", 0, 0.5, 0], ["Cl", "4e", 0, 0, 0.1589]], "relaxed_in": "r²SCAN+rVV10", "starting_structure": "a calculated one from the Alexandria database"}, "ground_state": {"method": "r²SCAN+rVV10", "program": "dft", "energy_above_hull_meV_per_atom": 79, "magnetic_order": "none"}, "notes_on_the_results": {"notes": ["Every transition is moved up by 0.72 eV, which makes the least direct gap 1.37 eV, as in HSE06. That is also its band gap.", "The transition across r²SCAN+rVV10's least direct gap, at the zone-boundary point k = (0.5, 0.5, 0), is forbidden or nearly so: its Kane energy 2|p|²/m is under 0.01 eV. No transition at that point up to 3.0 eV higher has a mean Kane energy of 1 eV.", "Some polarisation reaches 1 per μm at 1.49 eV, and at 2.68 eV all of them do, a spread of 1.19 eV. By axis, it is first reached at 1.49 eV across c and 2.68 eV along c.", "Up to 8 eV, the mean ε₂, smoothed by 0.1 eV, has 5 peaks, of which the lowest in energy and the most prominent are 2.0 at 1.7 eV, 4.0 at 2.8 eV, 3.7 at 3.4 eV and 3.6 at 5.3 eV.", "Light of 589 nm lies above the direct gap, so the index there is the real part of a complex one, which we haven't tested and which can change fast with the wavelength. The mean index rises by 0.3091 from 656 to 486 nm, for an Abbe number of 3.6, which doesn't count, since the crystal absorbs at or near those wavelengths.", "Sunlight (AM1.5G) offers 34.0 mA/cm² above the band gap of 1.37 eV, of which a film 500 nm thick on a mirror, with no reflection at its front, absorbs 29.9. With only the radiative loss of a perfect absorber with that gap, a film's efficiency would be 29.4%. That is as uncertain as the absorption near the edge.", "The shift exceeds the gap that it corrects, so the strength of the absorption near the edge is uncertain. r²SCAN+rVV10 misplaces the f levels of Ce, so the transitions from or to them are unreliable.", "Spin–orbit coupling, which is left out, narrows the least direct gap by 0.18 eV, and may move the onsets by as much. The absorption at 589 nm could then be much stronger.", "The remaining notes are on the crystal's structure and ground state.", "At its size, the gap in r²SCAN+rVV10 is typically 20 to 40% too narrow, by our tests, and can be under half the real one."]}, "run_times": {"this_property": ["HSE06 single point with band energies (7 atoms, 75 k-points, bands at 4 k-points): 63 s on 16 vCPUs (Intel Xeon).", "r²SCAN+rVV10 single point with independent-particle optics (7 atoms, 147 k-points, 83 bands, k·p interpolation between the k-points): 56 s on 4 vCPUs (Intel Xeon).", "r²SCAN+rVV10 single point with independent-particle optics (7 atoms, 147 k-points, 1 k-point for the optics, 25 empty bands): 47 s on 4 vCPUs (Intel Xeon).", "Together these used 24 vCPU-minutes."]}}